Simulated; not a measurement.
{"material": "ZrO2 with Sc on 6.25% of the cation sites and compensating vacancies on 1.56% of the O sites, as a (001) film at +3% biaxial strain", "series": ["Fluorite oxides with 2 Sc on cation sites and 1 anion vacancy, in a cell of 32 formula units, as a (001) film at +3% strain: the host changes", "ZrO2 with 2 X on cation sites and 1 anion vacancy, in a cell of 32 formula units, as a (001) film at +3% strain: the element X changes", "ZrO2 with 2 Sc on cation sites and 1 anion vacancy, in a cell of 32 formula units, as a (001) film: the strain changes"], "method": "Plane-wave PAW DFT in our DFT code, with static nuclei, in a neutral periodic cell of 32 formula units, Zr30Sc2O63. Structures were searched with the learned potential PET-MAD, which also proposed the steps, and relaxed on r²SCAN+rVV10's forces at the k-point (¼, ¼, ¼). Values in r²SCAN, PBEsol and LDA are each relaxed again in that functional, on its own lattice, and HSE06's are single points on the r²SCAN+rVV10 structures. Energies, gaps and charges are taken on four k-points that include Γ, after a search for lower electronic states, which also tries spin in the main method, and in the others if the gap is narrow. A gap is between the last filled and the first empty level there, a defect's included. The smooth cutoff is centred at 570 eV, or 510 eV in HSE06. The film is a bulk cell with no surfaces, whose plane is held at this strain from the same composition's stress-free polar phase (positive is tensile). It can stretch and shear out of that plane. The polar phase's long axis is a, its polar and spacer layers alternate along b, and its polar axis is c. Space groups are those of the pure oxides. Each phase was tested for a plateau by relaxing its atoms further, towards 0.001 eV/Å, and then its cell if they moved, and any fall of over 0.5 meV per formula unit was kept. The cations are in one fixed quasi-random arrangement. Coordinations are Hoppe's effective ones, with their weighted bond lengths. PET-MAD tried each compensating vacancy or guest anion on each site in turn, separately in each stress-free phase. The search for the tetragonal phase leans against forms in which Hf and Zr lose their eighth bond, and of two searches for a sevenfold phase, one that keeps it whole is preferred to one that half collapses. Each rival phase is clamped to the same plane, in the lowest of the orientations that fit it best. The polar phase has the film's named orientation, and is listed again in its own lowest one, which is the fair match for its rivals. Lattices are in the first one's axes. The orientations that are tried follow the pure phase's shape and symmetry, so with dopants or vacancies an untried one can lie lower. The other methods keep the main one's orientations, which needn't be their lowest, as the functionals differ in how far they favour a denser one. A phase that wasn't found may last in an orientation that fits less well. Two cells' levels are lined up by the mean electrostatic potential at their O atoms. There is no vibrational, surface or interface energy.", "known_errors": ["The checks against measurements give mean differences, for r²SCAN+rVV10 unless another method is named. Our marks were set beforehand. A value's is in brackets, and changes between compositions or stresses have to be within 50% of their size, with 80% going the right way.", "The polar phase's lattice constants, against measured ones of HfO2 with Ce, Y or Zr and of ZrO2: 0.6% off on 16 values (mark 1%). This met our marks.", "The HSE06 gap, against a film of Hf0.5Zr0.5O2: 6% too high on 1 value (mark 10%). This met our marks.", "The tetragonal phase's energy over the monoclinic's at 0 K, against the heats of that change in hot HfO2 and ZrO2: 28% too high on 2 values (mark 30%); the change is 98% off. This missed our marks.", "Whether the dopants with which one lab found a high remanent polarisation (Y, La, Sr, Ba, Nd, Sm and Er) favour polar over monoclinic HfO2, at 6.25%, more than those with a low one (Al, Ga, In, Mg, Co and Ni): 42 of 42 pairs go the right way. This met our marks. The order within either group wasn't tested.", "Which way HfO2's phases move with more Y, Sr, Ba, Mg or Ce, against experiment: 5 of 6 go the right way. This met our marks. The wrong one is Mg's.", "Other dopants weren't checked, nor the effects of vacancies or strain.", "VASP's r²SCAN+rVV10 differs by 6% on 23 energies (of 36 meV per formula unit on average).", "In undoped crystals, on 33 energies (of 47 meV per formula unit on average), the differences from the RPA are 6% for r²SCAN+rVV10, 33% for r²SCAN, 13% for PBEsol, 35% for LDA and 50% for HSE06.", "A doped cell's stress-free phases are searched twice, the second time harder. So a lower form may remain.", "Another quasi-random arrangement of the dopants changed 84 energies between phases by 24% on average, and 28 meV per formula unit at most."], "energy_over_the_polar_phase_meV_per_formula_unit": {"monoclinic (P2₁/c)": {"r²SCAN+rVV10": -97.5, "r²SCAN": -110.0, "PBEsol": -113.3, "LDA": -105.6, "HSE06": -126.4, "methods_agree_on_the_sign": "yes"}, "antipolar orthorhombic (Pbca)": {"r²SCAN+rVV10": -24.1, "r²SCAN": -15.0, "PBEsol": -21.8, "LDA": -28.4, "HSE06": -10.3, "methods_agree_on_the_sign": "yes"}, "best-oriented polar": {"r²SCAN+rVV10": -23.2, "r²SCAN": -22.8, "PBEsol": -21.4, "LDA": -21.6, "HSE06": -24.0, "methods_agree_on_the_sign": "yes"}}, "lowest_of_these": {"r²SCAN+rVV10": "monoclinic", "r²SCAN": "monoclinic", "PBEsol": "monoclinic", "LDA": "monoclinic", "HSE06": "monoclinic"}, "changes": {"from": "ZrO2 with Sc on 6.25% of the cation sites and compensating vacancies on 1.56% of the O sites, as a (001) film at 0% biaxial strain", "the monoclinic (P2₁/c) phase's energy over that of the polar phase in the film's named orientation, in meV per formula unit": {"r²SCAN+rVV10": -67.7, "r²SCAN": -67.1, "PBEsol": -67.3, "LDA": -71.3, "HSE06": -73.2, "methods_agree_on_the_sign": "yes"}, "the antipolar orthorhombic (Pbca) phase's energy over that of the polar phase in the film's named orientation, in meV per formula unit": {"r²SCAN+rVV10": -15.2, "r²SCAN": -9.9, "PBEsol": -15.0, "LDA": -19.4, "HSE06": -7.5, "methods_agree_on_the_sign": "yes"}, "the best-oriented polar phase's energy over that of the polar phase in the film's named orientation, in meV per formula unit": {"r²SCAN+rVV10": -23.2, "r²SCAN": -22.8, "PBEsol": -21.4, "LDA": -21.6, "HSE06": -24.0, "methods_agree_on_the_sign": "yes"}, "the polar phase's gap, in eV": {"r²SCAN+rVV10": 0.02, "r²SCAN": 0.05, "PBEsol": 0.04, "LDA": -0.01, "HSE06": 0.02, "methods_agree_on_the_sign": "too close to tell"}, "the polar phase's last filled and first empty levels, in eV": {"HSE06": [-0.07, -0.05]}}, "phases": {"polar orthorhombic (Pca2₁)": {"search": "PET-MAD relaxed 17 starts, of which 17 kept this phase, and r²SCAN+rVV10 refined 1.", "r²SCAN+rVV10": {"a_b_c_A": [5.418, 5.212, 5.011], "angles_deg": [89.9, 89.8, 90.0], "volume_per_cation_site_A3": 35.38, "by_element": {"Sc": {"coordination": 5.7, "bond_A": 2.142, "bader_charge_e": 2.12}, "Zr": {"coordination": 6.4, "bond_A": 2.154, "bader_charge_e": 2.69}, "O": {"coordination": 3.2, "bond_A": 2.154, "bader_charge_e": -1.35}}, "mean_anion_shifts_from_fluorite_A": {"tetragonal_along_a": 0.389, "polar_along_c": 0.23, "antipolar_along_c": 0.245}, "mean_stress_in_the_plane_GPa": 10.7, "rms_shift_from_the_pure_phase_A": 0.12}, "r²SCAN": {"a_b_c_A": [5.434, 5.223, 5.031], "angles_deg": [89.9, 89.8, 90.0]}, "PBEsol": {"a_b_c_A": [5.404, 5.201, 4.995], "angles_deg": [89.9, 89.8, 90.0]}, "LDA": {"a_b_c_A": [5.357, 5.166, 4.946], "angles_deg": [89.8, 89.8, 90.0]}, "gap_eV": {"r²SCAN+rVV10": 3.81, "r²SCAN": 3.91, "PBEsol": 3.44, "LDA": 3.36, "HSE06": 4.94}, "lowest_sites_found": [{"what": "anion vacancy", "bonded_sites": ["Sc", "Zr", "Zr"], "nearest_dopant_A": 2.1}]}, "monoclinic (P2₁/c)": {"search": "PET-MAD relaxed 18 starts, of which 18 kept this phase, and r²SCAN+rVV10 refined 2.", "r²SCAN+rVV10": {"a_b_c_A": [5.418, 5.212, 5.114], "angles_deg": [89.8, 99.5, 90.0], "volume_per_cation_site_A3": 35.6, "by_element": {"Sc": {"coordination": 6.1, "bond_A": 2.134, "bader_charge_e": 2.12}, "Zr": {"coordination": 6.6, "bond_A": 2.143, "bader_charge_e": 2.68}, "O": {"coordination": 3.4, "bond_A": 2.145, "bader_charge_e": -1.34}}, "mean_stress_in_the_plane_GPa": 3.8}, "r²SCAN": {"a_b_c_A": [5.434, 5.223, 5.128], "angles_deg": [89.8, 99.6, 90.0]}, "PBEsol": {"a_b_c_A": [5.404, 5.201, 5.106], "angles_deg": [89.8, 99.9, 90.0]}, "LDA": {"a_b_c_A": [5.357, 5.166, 5.067], "angles_deg": [89.8, 99.9, 90.0]}, "gap_eV": {"r²SCAN+rVV10": 3.85, "r²SCAN": 3.93, "PBEsol": 3.47, "LDA": 3.4, "HSE06": 4.97}, "last_filled_and_first_empty_levels'_shifts_from_the_polar_phase_eV": {"HSE06": [0.04, 0.06]}, "lowest_sites_found": [{"what": "anion vacancy", "bonded_sites": ["Sc", "Zr", "Zr"], "nearest_dopant_A": 2.1}]}, "antipolar orthorhombic (Pbca)": {"search": "PET-MAD relaxed 17 starts, of which 17 kept this phase, and r²SCAN+rVV10 refined 1.", "r²SCAN+rVV10": {"a_b_c_A": [5.418, 5.212, 4.912], "angles_deg": [89.8, 90.4, 90.0], "volume_per_cation_site_A3": 34.68, "by_element": {"Sc": {"coordination": 6.2, "bond_A": 2.168, "bader_charge_e": 2.12}, "Zr": {"coordination": 6.7, "bond_A": 2.164, "bader_charge_e": 2.69}, "O": {"coordination": 3.4, "bond_A": 2.162, "bader_charge_e": -1.35}}, "mean_stress_in_the_plane_GPa": 10.0}, "r²SCAN": {"a_b_c_A": [5.434, 5.223, 4.928], "angles_deg": [89.8, 90.4, 90.0]}, "PBEsol": {"a_b_c_A": [5.404, 5.201, 4.901], "angles_deg": [89.8, 90.4, 90.0]}, "LDA": {"a_b_c_A": [5.357, 5.166, 4.861], "angles_deg": [89.8, 90.4, 90.0]}, "gap_eV": {"r²SCAN+rVV10": 3.85, "r²SCAN": 3.93, "PBEsol": 3.45, "LDA": 3.39, "HSE06": 4.99}, "last_filled_and_first_empty_levels'_shifts_from_the_polar_phase_eV": {"HSE06": [-0.04, 0.01]}, "lowest_sites_found": [{"what": "anion vacancy", "bonded_sites": ["Sc", "Zr", "Zr"], "nearest_dopant_A": 2.0}]}, "tetragonal (P4₂/nmc)": {"search": "PET-MAD relaxed 1 start, of which 0 kept this phase, and r²SCAN+rVV10 refined 1.", "not_found": "In r²SCAN+rVV10 it relaxed to a structure nearer to the polar phase. It ended 0.11 Å rms from the pure polar phase, with 0 atoms over 0.7 Å from its sites, and 15% of the way to the Pbcn phase. That end lies at -23.4 meV per formula unit from the polar phase."}, "best-oriented polar": {"search": "PET-MAD relaxed 18 starts, of which 18 kept this phase, and r²SCAN+rVV10 refined 1.", "r²SCAN+rVV10": {"a_b_c_A": [5.418, 5.212, 4.97], "angles_deg": [89.9, 90.4, 90.0], "volume_per_cation_site_A3": 35.09, "by_element": {"Sc": {"coordination": 5.9, "bond_A": 2.146, "bader_charge_e": 2.12}, "Zr": {"coordination": 6.4, "bond_A": 2.151, "bader_charge_e": 2.69}, "O": {"coordination": 3.3, "bond_A": 2.151, "bader_charge_e": -1.35}}, "mean_stress_in_the_plane_GPa": 8.4}, "r²SCAN": {"a_b_c_A": [5.434, 5.223, 4.989], "angles_deg": [89.9, 90.4, 90.0]}, "PBEsol": {"a_b_c_A": [5.404, 5.201, 4.957], "angles_deg": [89.8, 90.4, 90.0]}, "LDA": {"a_b_c_A": [5.357, 5.166, 4.912], "angles_deg": [89.8, 90.4, 90.0]}, "gap_eV": {"r²SCAN+rVV10": 3.85, "r²SCAN": 3.95, "PBEsol": 3.48, "LDA": 3.42, "HSE06": 5.0}, "last_filled_and_first_empty_levels'_shifts_from_the_polar_phase_eV": {"HSE06": [-0.01, 0.04]}}, "non-polar orthorhombic (Pbcn)": {"not_found": "It wasn't found without stress, so it wasn't tried as a film."}}, "r²SCAN+rVV10_structure_of_the_polar_phase": {"cell_A": [[10.836, 0.0, 0.0], [0.0, 10.424, 0.0], [0.033, 0.02, 10.022]], "fractional_positions": {"Sc": "0.0165 0.0028 0.0042; 0.2193 0.5301 0.2644", "Zr": "0.0146 0.0082 0.4975; 0.9873 0.2442 0.2455; 0.9846 0.2421 0.7513; 0.0173 0.5058 0.0033; 0.0144 0.5039 0.5035; 0.9839 0.7461 0.2467; 0.9851 0.7444 0.7544; 0.2328 0.0080 0.2511; 0.2310 0.0020 0.7465; 0.2568 0.2305 0.9799; 0.2646 0.2446 0.4974; 0.2365 0.5059 0.7496; 0.2633 0.7436 0.9996; 0.2647 0.7450 0.5025; 0.5139 0.0061 0.0026; 0.5161 0.0025 0.5027; 0.5031 0.2360 0.2572; 0.4876 0.2432 0.7491; 0.5121 0.5074 0.9971; 0.5115 0.5072 0.4961; 0.4830 0.7422 0.2484; 0.4861 0.7426 0.7501; 0.7412 0.0049 0.2498; 0.7362 0.0078 0.7528; 0.7662 0.2442 0.0001; 0.7678 0.2437 0.5001; 0.7346 0.5097 0.2488; 0.7353 0.5076 0.7487; 0.7658 0.7433 0.9973; 0.7669 0.7445 0.5017", "O": "0.1476 0.1453 0.1247; 0.1093 0.1413 0.3727; 0.1424 0.1378 0.6216; 0.1115 0.1395 0.8717; 0.0817 0.4041 0.1725; 0.1793 0.4065 0.4267; 0.0691 0.4046 0.6765; 0.1830 0.4033 0.9247; 0.1339 0.6512 0.1261; 0.1043 0.6428 0.3781; 0.1445 0.6377 0.6259; 0.1085 0.6347 0.8750; 0.0686 0.9104 0.1809; 0.1835 0.9089 0.4263; 0.0686 0.9036 0.6714; 0.1803 0.9015 0.9201; 0.3936 0.1417 0.1182; 0.3624 0.1125 0.3694; 0.3957 0.1149 0.6199; 0.3583 0.1037 0.8686; 0.4235 0.3507 0.4064; 0.3198 0.3440 0.6716; 0.4239 0.3460 0.9244; 0.3881 0.6096 0.1237; 0.3562 0.6188 0.3749; 0.3929 0.6105 0.6240; 0.3582 0.6127 0.8729; 0.3214 0.8523 0.1699; 0.4325 0.8455 0.4244; 0.3217 0.8450 0.6738; 0.4332 0.8439 0.9253; 0.6465 0.1384 0.1281; 0.6152 0.1356 0.3796; 0.6448 0.1401 0.6279; 0.6048 0.1389 0.8780; 0.5603 0.4025 0.1689; 0.6758 0.3991 0.4171; 0.5679 0.4037 0.6686; 0.6783 0.4040 0.9204; 0.6390 0.6391 0.1227; 0.6050 0.6362 0.3717; 0.6420 0.6376 0.6216; 0.6087 0.6390 0.8722; 0.5666 0.9102 0.1782; 0.6834 0.9043 0.4250; 0.5696 0.9050 0.6754; 0.6794 0.9076 0.9275; 0.8935 0.1137 0.1225; 0.8614 0.1113 0.3737; 0.8936 0.1119 0.6232; 0.8541 0.1181 0.8701; 0.8206 0.3486 0.1730; 0.9307 0.3457 0.4218; 0.8209 0.3480 0.6708; 0.9322 0.3460 0.9251; 0.8894 0.6093 0.1239; 0.8549 0.6112 0.3741; 0.8935 0.6136 0.6248; 0.8569 0.6102 0.8733; 0.8177 0.8423 0.1743; 0.9311 0.8462 0.4237; 0.8186 0.8453 0.6764; 0.9291 0.8426 0.9259"}}, "run_times": ["one phase's search with PET-MAD, and its r²SCAN+rVV10 relaxations in our DFT code, 10 runs (95 atoms): 505 to 3,113 s each on 4 vCPUs (AMD EPYC).", "tighter r²SCAN+rVV10 relaxations of the phases in our DFT code, 5 runs (95 atoms): 36 to 85 s each on 8 vCPUs (AMD EPYC, Intel Xeon).", "one phase's r²SCAN+rVV10 relaxations in our DFT code as a clamped film, with starts and steps from PET-MAD, 5 runs (95 atoms): 162 to 356 s each on 8 vCPUs (AMD EPYC, Intel Xeon).", "r²SCAN+rVV10 single points in our DFT code, with a search for lower electronic states and Bader charges (95 atoms): 3,092 s on 8 vCPUs (Intel Xeon).", "the phases, bands and saddle relaxed again in r²SCAN, in our DFT code, with steps from PET-MAD (95 atoms): 2,833 s on 8 vCPUs (AMD EPYC).", "tighter r²SCAN relaxations of the phases in our DFT code (95 atoms): 314 s on 8 vCPUs (Intel Xeon).", "r²SCAN single points in our DFT code, with a search for lower electronic states (95 atoms): 520 s on 8 vCPUs (Intel Xeon).", "the phases, bands and saddle relaxed again in PBEsol, in our DFT code, with steps from PET-MAD (95 atoms): 1,627 s on 8 vCPUs (Intel Xeon).", "tighter PBEsol relaxations of the phases in our DFT code (95 atoms): 138 s on 8 vCPUs (AMD EPYC).", "PBEsol single points in our DFT code, with a search for lower electronic states (95 atoms): 631 s on 8 vCPUs (Intel Xeon).", "the phases, bands and saddle relaxed again in LDA, in our DFT code, with steps from PET-MAD (95 atoms): 4,436 s on 8 vCPUs (AMD EPYC).", "tighter LDA relaxations of the phases in our DFT code (95 atoms): 253 s on 8 vCPUs (AMD EPYC).", "LDA single points in our DFT code, with a search for lower electronic states (95 atoms): 222 s on 8 vCPUs (Intel Xeon).", "HSE06 single points in our DFT code, with a search for lower electronic states (95 atoms): 2,005 s on 16 vCPUs (Intel Xeon).", "HSE06 single points in our DFT code, with a search for lower electronic states (95 atoms): 27 s on one H100."]}